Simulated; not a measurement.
{"material": "a (111) superlattice of perovskite SrZrO₃ and BaZrO₃, with 2 and 2 planes of cations in turn, stress-free", "wanted": "its permittivity, soft modes and gap, as a capacitor's dielectric", "series": ["a (111) superlattice of perovskite SrZrO₃ and BaZrO₃, stress-free: the number of planes of each changes"], "method": "Plane-wave PAW DFT in VASP 6.6.1 (a patched build, r10), at 0 K and without spin, in a neutral periodic cell, Sr₄Ba₄Zr₈O₂₄. It has a cutoff of 600 eV, mostly the GW potentials, a correction for Pulay stress, and 8 k-points, moved a quarter of a step off Γ. The learned potential PET-MAD searched for distortions from 34 shaken starts, and PBEsol relaxed its lowest 3 minima and went on from the lowest. Each functional relaxed the atoms and the lattice itself, and went on downhill wherever a vibration at Γ was unstable, alone or with a strain, whose stiffness was taken from the learned potential. So only distortions with this cell's period were tried. Force constants are by central differences: along all 117 directions in PBEsol, and along the soft and polar ones (23 in r²SCAN+rVV10 and 31 in the LDA) in the others, with PBEsol's between the rest. Optical permittivities and Born charges are by perturbation theory, which VASP doesn't have for meta-GGAs. So each permittivity that is labelled r²SCAN+rVV10 has that functional's structure and forces, but PBEsol's optical part and Born charges on that structure. For fields of 1 MV/cm, the atoms are relaxed at fixed strain under the field's forces on their zero-field Born charges, with the symmetry that the field leaves. Gaps are on a finer mesh through Γ. A hybrid's is for the r²SCAN+rVV10 structure, as PBEsol's gap there plus the hybrid's change from it on a coarse mesh. The dielectric-dependent hybrid is PBE0 with its share of exact exchange set to 1 over PBEsol's mean optical permittivity there.", "definitions": "Permittivities are relative and at fixed strain, for one domain with classical ions at 0 K, and have no part from moving walls, hopping defects or carriers. a, b and c are the conventional axes of the ideal perovskite structure, as this cell deforms them. Where it shears them, values along a, b and c are along the three perpendicular directions that lie nearest to them. A mean is a third of the trace. A numerical range is for every force constant being 0.1 eV/Å² stiffer or softer, and a permittivity is given as over a value where a direction that carries a dipole is too flat to resolve. The permittivity between two fields is the change in electric displacement over the change in field, each applied to the relaxed cell. An axis's soft mode is the lowest transverse vibration that gives at least a tenth of the ions' permittivity along it, or else the one that gives most. Where several give about a tenth, a slight change in the forces can change which that is. A negative frequency is an imaginary one. A polar distortion is one that allows a polarisation which the ions on their ideal sites wouldn't, and may be only a dopant's off-centring. Shifts are from the nearest ideal sites, less the anions' mean shift. Their polarisation has no part from the electrons, and includes that of the atoms that move around a dopant or vacancy, which isn't ferroelectricity. Space groups hold within 0.012 Å, and coordinations are Hoppe's effective ones. A cell's framework is the bonds of the cations on Zr's sites, up to 1.3 times each one's mean length. The cell counts as its phase while it keeps most of the ideal framework's bonds, gains few others, and keeps roughly its shape, so it may be tilted, distorted, or rebuilt around a dopant.", "known_errors": ["Against measurements, where the first method is judged by marks that were set beforehand. In these checks alone, a cell with any polar distortion counts as having a 1/ε of 0, since none of the measured crystals is ferroelectric.", "1/ε of zirconates, hafnates, scandates and like perovskites at room temperature, in r²SCAN+rVV10, PBEsol and the LDA: 22 values are off by a mean 10%, 13% and 11%, or with signs −2.5%, −8% and −2.3% (mark 20%). That passes.", "1/ε between undoped oxides or their axes, in r²SCAN+rVV10, PBEsol and the LDA: 20 changes are off by 23%, 24% and 26% of their mean size (mark 50%); the sign is right in 20, 20 and 20 of 20 (mark 80%). That passes. Scored again afterwards, with each polar cell's own permittivity: 20 changes are off by 24%, 26% and 26% of their mean size; the sign is right in 20, 19 and 20 of 20.", "The permittivity in a field has no check against measurements for such oxides.", "Undoped oxides' soft modes at room temperature, in r²SCAN+rVV10, PBEsol and the LDA: 11 values are off by a mean 17%, 27% and 15%, or with signs −14%, −27% and −9% (mark 15%). That misses.", "Undoped oxides' lattice constants at room temperature, in r²SCAN+rVV10, PBEsol and the LDA: 12 values are off by a mean 0.2%, 0.3% and 1.2%, or with signs −0.2%, −0.3% and −1.2% (mark 0.5%). That passes.", "Undoped oxides' optical permittivity, which for the first method is PBEsol's on its structure, in r²SCAN+rVV10, PBEsol and the LDA: 7 values are off by a mean 15%, 16% and 15%, or with signs 15%, 16% and 15% (mark 10%). That misses.", "Undoped oxides' gaps, mostly optical ones, in HSE06, the dielectric-dependent hybrid, r²SCAN+rVV10, PBEsol and the LDA: 18 values are off by a mean 8%, 6%, 29%, 42% and 40%, or with signs −2.6%, 3.0%, −29%, −42% and −40% (mark 10%); 11 changes are off by 38%, 20%, 38%, 48% and 43% of their mean size (mark 50%); the sign is right in 10, 11, 10, 9 and 10 of 11 (mark 80%). That passes.", "No superlattice has a check against measurements.", "A ferroelectric cell's permittivity is that of one frozen domain. So a dopant or strain that makes it more polar can lower it here, and yet raise it at room temperature, by bringing the Curie point nearer. No such permittivity has a check against measurements.", "A finer k-mesh moved a soft mode's force constant by up to 0.1 eV/Å² in rutile, anatase and SrTiO₃, which is about 3% of a permittivity of 100, and 30% of one of 1,000. Equivalent axes can differ by as much. Four cases were repeated whole on finer meshes, which moved their gaps by under 1%.", "In the first 63 repeats in Quantum ESPRESSO, with other potentials, PBEsol's 1/ε differed by a median 3%. Soft crystals differed more: KTaO₃'s permittivity was about 330 here and 2,500 there, and BaO's 109 and 75.", "The learned potential slightly favours polar forms. Of the first 135 cells that were searched again from another seed, two ended lower, by 1 and 4 meV per formula unit. "], "doubts": ["Some of these results are doubtful; see the notes after them."], "static_permittivity_normal_to_the_layers": {"r²SCAN+rVV10": 60.0, "PBEsol": 67.3, "LDA": 46.9}, "static_permittivity_along_a_b_c": {"r²SCAN+rVV10": [43.7, 44.2, 42.9], "PBEsol": [49.2, 50.6, 46.3], "LDA": [40.0, 40.3, 39.0]}, "mean_static_permittivity": {"r²SCAN+rVV10": 43.6, "PBEsol": 48.7, "LDA": 39.8}, "principal_static_permittivities": {"r²SCAN+rVV10": [33.5, 37.2, 60.2], "PBEsol": [35.8, 42.0, 68.3], "LDA": [32.7, 38.4, 48.2]}, "optical_permittivity_along_a_b_c": {"PBEsol on the r²SCAN+rVV10 structure": [4.82, 4.82, 4.8], "PBEsol": [4.83, 4.82, 4.8], "LDA": [4.82, 4.81, 4.79]}, "normal to the layers": {"static_permittivity's_numerical_range": {"r²SCAN+rVV10": [56.6, 64.0], "PBEsol": [62.8, 72.6], "LDA": [45.1, 49.0]}, "permittivity_between_fields_of_±1_MV_per_cm": {"r²SCAN+rVV10": 62.0, "PBEsol": 69.9, "LDA": 47.6}, "polarisation_gained_in_each_field_uC_per_cm2": {"r²SCAN+rVV10": [5.4, 5.4], "PBEsol": [6.1, 6.1], "LDA": [4.12, 4.12]}, "energy_stored_in_each_field_J_per_cm3": {"r²SCAN+rVV10": [2.74, 2.74], "PBEsol": [3.13, 3.13], "LDA": [2.07, 2.07]}}, "soft_mode_along_a_b_c_per_cm": {"r²SCAN+rVV10": [76, 76, 131], "PBEsol": [70, 70, 124], "LDA": [117, 117, 122]}, "its_share_of_the_ions'_permittivity": {"r²SCAN+rVV10": [0.17, 0.19, 0.24], "PBEsol": [0.17, 0.21, 0.33], "LDA": [0.2, 0.21, 0.13]}, "the_cell's_lowest_and_highest_optical_vibration_per_cm": {"PBEsol": [-12, 785]}, "gap_eV": {"r²SCAN+rVV10": 3.98, "PBEsol": 3.43, "LDA": 3.5, "HSE06": 5.01, "dielectric-dependent hybrid": 5.37}, "dielectric-dependent_hybrid's_share_of_exact_exchange": 0.208, "space_group": {"r²SCAN+rVV10": "P-1", "PBEsol": "P-1", "LDA": "P-1"}, "a_b_c_A": {"r²SCAN+rVV10": [4.157, 4.156, 4.135], "PBEsol": [4.145, 4.144, 4.119], "LDA": [4.111, 4.109, 4.088]}, "angles_deg": {"r²SCAN+rVV10": [90.1, 90.1, 90.2], "PBEsol": [90.1, 90.1, 90.2], "LDA": [90.0, 90.0, 90.1]}, "volume_per_formula_unit_A3": {"r²SCAN+rVV10": 71.44, "PBEsol": 70.76, "LDA": 69.04}, "mean_polar_shift_of_Zr_along_a_b_c_A": {"r²SCAN+rVV10": [0.0, 0.0, 0.0], "PBEsol": [0.0, 0.0, 0.0], "LDA": [0.0, 0.0, 0.0]}, "mean_angle_at_the_anions_that_join_octahedra_deg": {"r²SCAN+rVV10": 163.9, "PBEsol": 162.6, "LDA": 161.3}, "saddles_that_it_left": {"LDA": ["P-1, with a vibration of 25i per cm, for a gain of 0.86 meV per formula unit"]}, "what_explains_them_in_r²SCAN+rVV10": {"by_element": {"Sr": {"mean_bond_A": 2.763, "shortest_bond_A": 2.555, "coordination": 8.8, "largest_shift_A": 0.04, "mean_PBEsol_born_charge_along_a_b_c_e": [2.57, 2.58, 2.5]}, "Ba": {"mean_bond_A": 2.902, "shortest_bond_A": 2.696, "coordination": 10.8, "largest_shift_A": 0.01, "mean_PBEsol_born_charge_along_a_b_c_e": [2.73, 2.71, 2.62]}, "Zr": {"mean_bond_A": 2.097, "shortest_bond_A": 2.091, "coordination": 6.0, "largest_shift_A": 0.04, "mean_PBEsol_born_charge_along_a_b_c_e": [6.01, 6.01, 6.03]}, "O": {"largest_shift_A": 0.43, "mean_PBEsol_born_charge_along_a_b_c_e": [-2.89, -2.88, -2.86]}}, "framework's_bonds": {"ideal": 48, "lost": 0, "new": 0}, "valence_edge": {"over_the_mean_potential_at_the_oxygen_cores_eV": 121.61, "elements'_shares": {"O": 0.97}}, "conduction_edge": {"over_the_mean_potential_at_the_oxygen_cores_eV": 125.59, "elements'_shares": {"Zr": 0.86, "O": 0.06, "Sr": 0.05}}}, "changes": {"from": "perovskite SrZrO₃, stress-free", "1000 over the mean static permittivity": {"r²SCAN+rVV10": -6.2, "PBEsol": -6.3, "LDA": -5.4, "methods_agree_on_the_sign": "yes"}, "the gap, in eV": {"r²SCAN+rVV10": -0.32, "PBEsol": -0.33, "LDA": -0.3, "HSE06": -0.34, "dielectric-dependent hybrid": -0.4, "methods_agree_on_the_sign": "yes"}}, "r²SCAN+rVV10_structure": {"cell_A": [[4.164, -4.164, 0.0], [4.14, 4.139, 8.261], [-4.158, -4.158, 8.28]], "fractional_positions": {"Sr": "0.4941 0.9994 0.5001; 0.5059 0.2506 0.7499; 0.9941 0.9994 0.0001; 0.0059 0.2506 0.2499", "Ba": "0.9985 0.5005 0.4997; 0.0015 0.7495 0.7503; 0.4985 0.5005 0.9997; 0.5015 0.7495 0.2503", "Zr": "0.0000 0.1250 0.6250; 0.0006 0.3704 0.8759; 0.5000 0.1250 0.1250; 0.5006 0.3704 0.3759; 0.5000 0.6250 0.6250; 0.4994 0.8796 0.8741; 0.0000 0.6250 0.1250; 0.9994 0.8796 0.3741", "O": "0.9279 0.0028 0.4988; 0.2685 0.9930 0.7223; 0.0721 0.2472 0.7512; 0.7656 0.0135 0.7768; 0.4279 0.0028 0.9988; 0.2656 0.0135 0.2768; 0.7685 0.9930 0.2223; 0.5721 0.2472 0.2512; 0.2344 0.2365 0.4732; 0.7315 0.2570 0.5277; 0.4563 0.4983 0.5001; 0.2553 0.5063 0.7638; 0.7529 0.4869 0.7363; 0.5437 0.7517 0.7499; 0.2315 0.2570 0.0277; 0.9563 0.4983 0.0001; 0.2529 0.4869 0.2363; 0.0437 0.7517 0.2499; 0.2471 0.7631 0.5137; 0.7344 0.2365 0.9732; 0.7553 0.5063 0.2638; 0.7447 0.7437 0.4862; 0.2447 0.7437 0.9862; 0.7471 0.7631 0.0137"}}, "notes_on_the_results": {"doubts": ["In PBEsol a vibration is so flat that the space group, and the directions of any tilts or polarisation, aren't settled."]}, "run_times": ["a search with the learned potential PET-MAD, 3 runs (20 to 40 atoms): 70 to 252 s each on 16 vCPUs (AMD EPYC, Intel Xeon).", "PBEsol relaxation in VASP, 4 runs (40 atoms): 366 to 732 s each on 32 vCPUs (AMD EPYC).", "PBEsol forces on displaced atoms in VASP, 4 runs (40 atoms): 1,317 to 2,560 s each on 32 vCPUs (AMD EPYC, Intel Xeon).", "r²SCAN+rVV10 relaxation in VASP, 2 runs (40 atoms): 1,093 to 1,716 s each on 32 vCPUs (AMD EPYC).", "PBEsol permittivity and Born charges by perturbation theory in VASP, 2 runs (40 atoms): 1,126 to 2,021 s each on 32 vCPUs (AMD EPYC).", "r²SCAN+rVV10 forces on displaced atoms in VASP, 4 runs (40 atoms): 1,020 to 1,344 s each on 32 vCPUs (AMD EPYC).", "r²SCAN+rVV10 relaxation under constant forces in VASP, 2 runs (40 atoms): 1,013 to 1,751 s each on 32 vCPUs (AMD EPYC).", "r²SCAN+rVV10 levels on a fine mesh in VASP (40 atoms): 695 s on 32 vCPUs (Intel Xeon).", "PBEsol relaxation under constant forces in VASP (40 atoms): 774 s on 32 vCPUs (AMD EPYC).", "PBEsol levels on a fine mesh in VASP, 2 runs (40 atoms): 497 to 567 s each on 32 vCPUs (AMD EPYC, Intel Xeon).", "LDA relaxation in VASP, 2 runs (40 atoms): 690 to 1,136 s each on 32 vCPUs (AMD EPYC).", "LDA forces on displaced atoms in VASP, 5 runs (40 atoms): 439 to 1,499 s each on 32 vCPUs (AMD EPYC, Intel Xeon).", "LDA permittivity and Born charges by perturbation theory in VASP (40 atoms): 2,531 s on 32 vCPUs (AMD EPYC).", "LDA relaxation under constant forces in VASP (40 atoms): 527 s on 32 vCPUs (AMD EPYC).", "LDA levels on a fine mesh in VASP (40 atoms): 553 s on 32 vCPUs (AMD EPYC).", "HSE06 single point in VASP, 3 runs (20 to 40 atoms): 317 to 880 s each on 32 vCPUs (AMD EPYC).", "dielectric-dependent hybrid single point in VASP (40 atoms): 964 s on 32 vCPUs (AMD EPYC).", "PBEsol relaxation in VASP, 6 runs (20 atoms): 110 to 1,376 s each on 16 vCPUs (AMD EPYC, Intel Xeon).", "PBEsol forces on displaced atoms in VASP, 3 runs (20 atoms): 511 to 1,087 s each on 16 vCPUs (AMD EPYC, Intel Xeon).", "r²SCAN+rVV10 relaxation in VASP, 3 runs (20 atoms): 866 to 1,271 s each on 16 vCPUs (AMD EPYC, Intel Xeon).", "PBEsol permittivity and Born charges by perturbation theory in VASP, 2 runs (20 atoms): 721 to 784 s each on 16 vCPUs (AMD EPYC).", "r²SCAN+rVV10 forces on displaced atoms in VASP, 4 runs (20 atoms): 717 to 1,099 s each on 16 vCPUs (AMD EPYC, Intel Xeon).", "LDA relaxation in VASP, 2 runs (20 atoms): 265 to 296 s each on 16 vCPUs (AMD EPYC).", "LDA forces on displaced atoms in VASP, 3 runs (20 atoms): 176 to 689 s each on 16 vCPUs (AMD EPYC).", "PBEsol levels on a fine mesh in VASP, 2 runs (20 atoms): 147 to 223 s each on 16 vCPUs (AMD EPYC, Intel Xeon)."]}